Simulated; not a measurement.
{"step": "RhCl(PF3)2* → RhCl(PF3)* + PF3*", "covered_by": "NH*, 14 in the cell, or 7.9 a nm²", "face": "Rh(211)", "about": "Part of a network of reactions for the thermal atomic layer deposition of Rh on itself. The slab was cut from the crystal at rev-vdW-DF2's lattice (a = 3.811 Å), and is 8.4 Å thick, with its lowest 50% of atoms held. It has (111) terraces three atoms wide, between (100) steps. In rev-vdW-DF2's tests of this slab with Cl, CO and an adatom, a finer k-mesh than the energies' moved an energy of adsorption by up to 0.02 eV (1.3%), a wider cell (where the site was the same) by 0.006 eV (0.4%), and more held layers by 0.03 eV (1.7%), where the percentages are of those energies' mean size. The clean slab has no moment in rev-vdW-DF2, but r²SCAN+rVV10 has a magnetic state that is 2 meV an atom lower, which isn't used.", "method": "Plane-wave PAW DFT in our DFT code. rev-vdW-DF2 made the structures and vibrations, from starts that learned potentials proposed, and r²SCAN+rVV10, optB88-vdW and RPBE are single points on those structures. optB88-vdW is close kin to rev-vdW-DF2, so their agreement shows little. RPBE has no dispersion, so it binds large fragments too weakly, to the slab and to each other. A star marks what is adsorbed. Energies are electronic, with no zero-point energy unless they say so. PET-MAD ran with D3 dispersion. The slab is Rh120, with its lowest 60 atoms held, in a cell of 1.78 nm² by 27.5 Å, with a dipole correction. Its k-mesh is 2×2 shifted for structures and 2×2 shifted for energies, which are extrapolated from a Gaussian smearing of 0.2 eV. Each energy had a search for lower electronic states. rev-vdW-DF2's also tested for a magnet, and the other methods have spin only where it found one. In a bond or a structure the slab's atoms are marked (s) and the layer's (l), and z is from the slab's highest atom under the layer alone. Atoms count as bonded within 1.22 times the sum of their covalent radii plus 0.1 Å, and hollows of different stacking aren't told apart. Wavenumbers are with the slab held still, so by the reduced mass the stretch of a bond to one of its atoms is too low, by up to about half where that atom is much the lighter. The layer is held still too, so the stretch of a heavy atom's bond to one of its light atoms can be several times too low. The layer's copies are spectators, and whatever the equation names is added to them. Every structure has that same count, which stay whole on the slab but are arranged anew, and its energy is taken against the layer alone, as its own search arranged it, which needn't be the lowest way. What is added can squeeze the spectators into the rest of a small cell, which can cost more than on a wide face at this coverage. Only a metal atom that is added, bare or in a complex, may bond to spectators, and not if one of its ligands is their like. Any other bond to one counts as another species, and so as another step. Whether such a layer would form, or last at a process's temperature, isn't tested here. Each reactant and product is at its lowest found, in a cell of its own with the whole layer. But RhCl(PF3)2* was sought by landing the free molecule, so a lower form may lie behind a barrier. A path may pass through such a form, and the values still count from the given one.", "the_layer_alone_in_rev-vdW-DF2": {"copies_by_their_bonds": {"N to 3 Rh": 10, "N to 4 Rh": 4}}, "search": "The learned potential PET-MAD began 18 scans and 40 guesses with the bonds half made, tried tops in 64 further arrangements of the spectators, and refined the lowest. DFT tried 2 of its lowest paths, and a lower one may exist. Moves between sites, of the spectators too, are taken to be faster than the step.", "known_errors": ["Against 15 barriers of small molecules on Ru, Rh, Ir and NiAl, derived from measurements (three are those of functionals that match molecular beams, one of them RPBE), the mean absolute error was 0.41 eV (46% of the mean size) in rev-vdW-DF2, 0.50 (55%) in r²SCAN+rVV10, 0.35 (39%) in optB88-vdW and 0.16 (18%) in RPBE. On average rev-vdW-DF2 put the 7 from the gas 0.56 eV (77%) too low, the 5 splittings on the surface 0.29 eV (31%) too low and the 3 recombinations 0.28 eV (22%) too high. In rev-vdW-DF2, 29 differences between them of over 0.2 eV (0.87 on average) were 58% off, and 86% had the right sign. So rev-vdW-DF2 missed our pass mark (0.2 eV and 25%, with differences under 50% off and 85% right in sign). RPBE met it. Trends between faces are barely tested. No measured case had a halogen, a precursor or a large ligand, or was on Mo or a silicide.", "In all 26 whole reactions that were checked against tabulated enthalpies (of metal halides, carbonyls and RuO₄), all four methods put the way from the gaseous precursor to the film too far uphill, by a mean 1.6 to 1.9 eV a molecule (47% to 57% of the mean size). Their spread doesn't show this error, and how it's shared among the steps is unknown.", "That check is of clean faces. Among spectators only two values were checked, water's binding among O on Ru and CO's barrier to burning among O on Rh (with 0.44 of a layer, against the measured 0.5), and the mean absolute error was 0.18 eV (20% of the mean size) in rev-vdW-DF2, 0.33 (37%) in r²SCAN+rVV10, 0.18 (21%) in optB88-vdW and 0.27 (30%) in RPBE. These are too few for a pass.", "A lower arrangement may exist. A fragment that is no step's reactant has seldom had such a start.", "Of 161 random states and tops on covered faces, a search twice as long from another seed found one lower by over 0.1 eV for 29 (18%), by 1.12 eV at most, and only a higher one for 25. It found one for 1 of the 2 that had none.", "In 14 random cases with no spin in the narrower cells, VASP's r²SCAN+rVV10 gave the saddles' heights over their two ends within 0.008 eV of this program's on average (1.0% of their mean size), and 0.04 eV at worst."], "outcome": "The top is a saddle that was converged on DFT's forces, with a negative curvature along its mode. DFT relaxations from its two sides gave the structures before and after it. Those could stop at 0.05 eV/Å, so either may be a shelf and no true minimum.", "top_above_the_reactants_eV": {"covered": {"r²SCAN+rVV10": -0.41, "optB88-vdW": 0.11, "RPBE": 1.1}}, "top_above_the_free_molecule_eV": {"covered": {"r²SCAN+rVV10": -3.02, "optB88-vdW": -2.56, "RPBE": -0.06, "signs": "agree"}}, "entrance": "PET-MAD pressed the molecule through the layer onto the slab and lifted it off in several ways, and DFT relaxed only the highest point of the lowest one or two, with the height of its centre held and springs that keep its bonds from stretching far, which can raise it. A point whose layer then moved by over 0.8 Å is passed over, so the easiest way in may be lower. It lay 3.5 Å from the slab, and at -0.74 eV against the free molecule in rev-vdW-DF2. So no clear barrier over the gas was seen, but the potential may hide one further in.", "rates": {"about": "By transition-state theory, at kT/h over the highest in free energy of the top and the two sides, with no tunnelling, diffusion or count of equivalent paths. Where two fragments meet, a constant is per site, and is to be multiplied by both coverages. The adsorbate's atoms vibrate harmonically on a rigid slab, with imaginary modes and those under 50 cm⁻¹ raised to that, which understates the entropy of what is loosely bound. They leave out the layer's own vibrations and the entropy of its arrangements. The products apart have no energy here, so no rise to them is counted.", "°C": [200, 300, 400], "forward": {"rev-vdW-DF2_zero_point_change_to_the_top_eV": -0.01, "rev-vdW-DF2_prefactor_over_the_top_at_300_°C_per_s": "3.2e+11", "log10_rate_constant_per_s": {"rev-vdW-DF2": [11.7, 11.7, 11.7], "r²SCAN+rVV10": [13.0, 13.1, 13.1], "optB88-vdW": [10.5, 10.6, 10.8], "RPBE": [-0.1, 1.9, 3.3], "range": [13.1, 11.2, 9.8], "range_without_RPBE": [2.5, 2.5, 2.3]}}, "from_the_gas": {"about": "Of an ideal gas that is trapped at every collision, and then either leaves or takes this step, on 15 sites a nm². It assumes a free way to where the path begins, which may be a ready hole in the layer, so the real chance may be orders of magnitude lower.", "collisions_per_site_and_s_at_10_Pa": [4600.0, 4100.0, 3800.0], "log10_chance_per_collision_if_the_way_in_is_free": {"rev-vdW-DF2": [0.0, 0.0, 0.0], "r²SCAN+rVV10": [0.0, 0.0, 0.0], "optB88-vdW": [0.0, 0.0, 0.0], "RPBE": [-5.9, -5.9, -5.8], "range": [5.9, 5.9, 5.8], "range_without_RPBE": [0.0, 0.0, 0.0]}}}, "in_rev-vdW-DF2": {"apart": {"RhCl(PF3)2*": "Rh to 2 Rh; Rh to a spectator's N"}, "along_the_path": {"before": {"eV_against_the_top_on_the_structures_mesh": 0.0, "parting_Rh1–P4_Å": 2.5, "bonded": "Rh to 5 Rh; Cl to 1 Rh; P to 1 Rh (×2)"}, "top": {"eV_against_the_top_on_the_structures_mesh": 0.0, "parting_Rh1–P4_Å": 2.57, "bonded": "Rh to 5 Rh; Cl to 1 Rh; P to 1 Rh (×2)"}, "after": {"eV_against_the_top_on_the_structures_mesh": -0.26, "parting_Rh1–P4_Å": 3.59, "bonded": "Rh to 5 Rh; P to 2 Rh; P to 1 Rh"}}, "at_the_top": {"bonds_to_the_slab_Å": {"Rh1–Rh(s)": [2.69, 2.7, 2.78, 2.8, 2.86], "Cl2–Rh(s)": [2.8], "P4–Rh(s)": [2.21], "P8–Rh(s)": [2.92]}, "own_bonds_Å": {"Rh1–Cl2": 2.38, "Rh1–P4": 2.57, "F3–P4": 1.6, "P4–F5": 1.61, "P4–F6": 1.65, "Rh1–P8": 2.15, "F7–P8": 1.61, "P8–F9": 1.59, "P8–F10": 1.6}, "bader_charge_e": -0.66, "bader_charges_e": {"Rh1": 0.05, "Cl2": -0.48, "F3": -0.81, "P4": 2.24, "F5": -0.8, "F6": -0.8, "F7": -0.81, "P8": 2.35, "F9": -0.79, "F10": -0.8}, "work_function_eV": {"the_layer_alone": 3.48, "with_it": 4.37}, "wavenumbers_cm-1": "40 49 56 62 69 71 82 96 109 134 155 167 189 199 200 212 261 274 303 328 373 386 490 497 616 724 734 751 762 792", "to_the_nearest_spectators_Å": ["F7–H(l) 2.07", "Cl2–H(l) 2.48", "Cl2–H(l) 2.58"], "structure_Å": "Rh1 0.00 0.00 0.80; Cl2 2.03 0.64 1.85; F3 -0.27 2.93 1.99; P4 -1.45 1.85 1.84; F5 -1.36 1.15 3.28; F6 -2.55 2.91 2.46; F7 0.09 -2.95 2.32; P8 -0.39 -1.41 2.38; F9 0.37 -1.13 3.75; F10 -1.80 -1.69 3.09; Rh(s) -0.29 1.41 -1.67; Rh(s) 0.20 -1.23 -1.71; Rh(s) 2.11 0.51 -0.95; Rh(s) -2.34 1.04 -0.01; Rh(s) -1.91 -1.69 -0.10; H(l) 1.39 -3.67 0.88; H(l) 2.13 3.11 1.58; H(l) 3.27 -1.61 1.64"}}, "notes": ["On the clean face's lowest proposed path DFT found no saddle, as it only falls towards the products, so there is no top to compare.", "Where a top lies below the reactants or the products, the barrier is only the rise to the higher of those."], "doubts": ["Some of these results are doubtful; see the notes after them."], "notes_on_the_results": {"doubts": ["In rev-vdW-DF2 1 of 6 starts of RhCl(PF3)2* didn't stay as they were. The lowest of those became RhCl(PF3)* + PF3*, 0.61 eV below the given state, which may be short-lived.", "On PET-MAD 8 of 56 starts of RhCl(PF3)2* broke up, so it may split where it reaches the slab, as most of those starts put it in a ready hole in the layer. Its state is only the lowest that stayed whole.", "RhCl(PF3)2* on the clean face is 0.16 eV higher in rev-vdW-DF2 in the lowest pose found with no bond past the usual limit.", "In rev-vdW-DF2 3 of 5 starts of RhCl(PF3)2* on the clean face didn't stay as they were. The lowest of those became Rh(PF3)* + PF3* + Cl*, 0.68 eV below the given state, which may be short-lived.", "On PET-MAD 63 of 112 starts of RhCl(PF3)2* on the clean face broke up, so it may split as it lands. Its state is only the lowest that stayed whole.", "On a rigid slab the saddle has no imaginary mode, so its lowest one is left out of the rates."]}, "run_times": ["a search for a fragment's layers with the learned potential PET-MAD (200 atoms): 6,459 s on 16 vCPUs (Intel Xeon).", "anneals by molecular dynamics, and relaxations with a learned potential, and not DFT (148 atoms): 104 s on one shared H100.", "relaxations with a learned potential, and not DFT (148 atoms): 1 s on one shared H100.", "rev-vdW-DF2 relaxation of a slab in our DFT code, 4 runs (148 atoms): 178 to 219 s each on 16 vCPUs (AMD EPYC).", "rev-vdW-DF2 single point on a slab in our DFT code, with a search for lower electronic states, 4 runs (148 to 158 atoms): 104 to 1,814 s each on 16 vCPUs (AMD EPYC, Intel Xeon).", "a search for a fragment's poses with the learned potential PET-MAD (130 atoms): 2,266 s on 16 vCPUs (AMD EPYC).", "a search for a step's saddles with the learned potential PET-MAD, 2 runs (130 to 158 atoms): 1,626 to 3,765 s each on 16 vCPUs (Intel Xeon).", "a search for a fragment's poses among spectators with the learned potential PET-MAD (158 atoms): 1,542 s on 16 vCPUs (Intel Xeon).", "rev-vdW-DF2 search for a saddle and its ends in our DFT code, with the learned potential PET-MAD choosing the steps (158 atoms): 3,373 s on 16 vCPUs (AMD EPYC).", "r²SCAN+rVV10 single point on a slab in our DFT code, with a search for lower electronic states, 2 runs (148 to 158 atoms): 274 to 378 s each on 16 vCPUs (AMD EPYC, Intel Xeon).", "optB88-vdW single point on a slab in our DFT code, with a search for lower electronic states, 2 runs (148 to 158 atoms): 115 to 132 s each on 16 vCPUs (AMD EPYC, Intel Xeon).", "RPBE single point on a slab in our DFT code, with a search for lower electronic states, 2 runs (148 to 158 atoms): 94 to 97 s each on 16 vCPUs (AMD EPYC).", "rev-vdW-DF2 force constants of an adsorbate by finite differences in our DFT code, 2 runs (158 atoms): 1,413 to 2,256 s each on 16 vCPUs (AMD EPYC, Intel Xeon)."]}